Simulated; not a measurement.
{"formula": "BaTi4O9", "space_group": "Pmmn", "property": "formation and cohesive energy", "units": {"formation energy": "eV per atom", "cohesive energy": "eV per atom"}, "notes": ["These energies are for 0 K, without zero-point motion, and without spin–orbit coupling unless their method names it.", "The starting structure is a calculated one from the Materials Project, with 28 atoms in the primitive cell.", "A method without structure_from relaxed the crystal itself. Its time sums all of its runs on this crystal, with any search of magnetic orders. A method with structure_from starts from that ground state, whose runs its time leaves out, and so does one with relaxed_again_from, which then relaxes the crystal by its own method. Runs on elements and free atoms, which many crystals share, are mostly left out too. Machines differ, so like runs' times can differ severalfold. K-points are counted before symmetry."], "calculated": {"the local density approximation": [{"method": "LDA", "program": "dft", "notes": ["Its PAW files were made for PBE, and in tests two programs' LDA formation energies typically differed by 0.01 eV per atom, and by 0.02 in oxides."], "values": {"formation energy": -3.434}, "vCPU_hours": 0.12, "longest_run": "LDA relaxation (28 atoms, 24 k-points, 7 steps): 17 s on 4 vCPUs (AMD EPYC)"}], "GGAs": [{"method": "BLYP", "program": "dft", "values": {"formation energy": -3.224}, "vCPU_hours": 0.13, "longest_run": "BLYP relaxation (28 atoms, 24 k-points, 9 steps): 24 s on 4 vCPUs (AMD EPYC)"}, {"method": "PBE", "program": "dft", "values": {"formation energy": -3.083}, "vCPU_hours": 0.12, "longest_run": "PBE single point (28 atoms, 112 k-points): 22 s on 4 vCPUs (AMD EPYC)"}, {"method": "PBEsol", "program": "dft", "values": {"formation energy": -3.165}, "vCPU_hours": 0.15, "longest_run": "PBEsol relaxation (28 atoms, 24 k-points, 8 steps): 20 s on 4 vCPUs (AMD EPYC)"}, {"method": "revPBE", "program": "dft", "values": {"formation energy": -2.927}, "vCPU_hours": 0.17, "longest_run": "revPBE single point (28 atoms, 112 k-points): 25 s on 4 vCPUs (AMD EPYC)"}, {"method": "RPBE", "program": "dft", "values": {"formation energy": -2.916}, "vCPU_hours": 0.15, "longest_run": "RPBE relaxation (28 atoms, 24 k-points, 9 steps): 23 s on 4 vCPUs (AMD EPYC)"}], "GGAs with dispersion forces": [{"method": "PBE+D3", "program": "dft", "values": {"formation energy": -3.114}, "vCPU_hours": 0.13, "longest_run": "PBE+D3 single point (28 atoms, 112 k-points): 23 s on 4 vCPUs (AMD EPYC)"}, {"method": "revPBE+D3", "program": "dft", "values": {"formation energy": -2.996}, "vCPU_hours": 0.12, "longest_run": "revPBE+D3 single point (28 atoms, 112 k-points): 21 s on 4 vCPUs (AMD EPYC)"}], "meta-GGAs": [{"method": "r²SCAN", "program": "dft", "notes": ["Its formation energy is from bcc Ba (space group Im-3m), ω-Ti (space group P6/mmm, lower in r²SCAN than its usual form) and O₂ molecules."], "values": {"formation energy": -3.37, "cohesive energy": 6.68}, "vCPU_hours": 0.19, "longest_run": "r²SCAN single point (28 atoms, 24 k-points, spin-polarised): 18 s on 4 vCPUs (AMD EPYC)"}, {"method": "r²SCAN+D3", "program": "dft", "values": {"formation energy": -3.389}, "vCPU_hours": 0.22, "longest_run": "r²SCAN+D3 single point (28 atoms, 24 k-points, spin-polarised): 18 s on 4 vCPUs (AMD EPYC)"}, {"method": "r²SCAN+D4", "program": "dft", "values": {"formation energy": -3.422}, "vCPU_hours": 0.18, "longest_run": "r²SCAN+D4 single point (28 atoms, 24 k-points, spin-polarised): 18 s on 4 vCPUs (AMD EPYC)"}, {"method": "r²SCAN+rVV10", "program": "dft", "values": {"formation energy": -3.424, "cohesive energy": 6.82}, "vCPU_hours": 0.22, "longest_run": "r²SCAN+rVV10 single point (28 atoms, 24 k-points, spin-polarised): 43 s on 4 vCPUs (Intel Xeon Platinum 8175M)", "notes_on_the_results": {"notes": ["Its formation energy is from bcc Ba (space group Im-3m), ω-Ti (space group P6/mmm, lower in r²SCAN+rVV10 than its usual form) and O₂ molecules."]}}], "hybrid functionals": [{"method": "HSE06", "program": "dft", "values": {"formation energy": -3.234}, "vCPU_hours": 0.66, "longest_run": "HSE06 relaxation (28 atoms, 12 k-points, 6 steps): 60 s on 16 vCPUs (Intel Xeon)", "notes_on_the_results": {"notes": ["Its formation energy is from bcc Ba (space group Im-3m), ω-Ti (space group P6/mmm, ferrimagnetic in the lowest state that our search found in HSE06, unlike the real metal; HSE06 puts this form 38 meV per atom lower than hcp Ti) and O₂ molecules."]}}, {"method": "HSE06+D3", "program": "dft", "values": {"formation energy": -3.255}, "vCPU_hours": 0.76, "longest_run": "HSE06+D3 relaxation (28 atoms, 12 k-points, 6 steps): 78 s on 16 vCPUs (AMD EPYC)", "notes_on_the_results": {"notes": ["Its formation energy is from bcc Ba (space group Im-3m), ω-Ti (space group P6/mmm, ferrimagnetic in the lowest state that our search found in HSE06+D3, unlike the real metal; HSE06+D3 puts this form 37 meV per atom lower than hcp Ti) and O₂ molecules."]}}, {"method": "HSEsol", "program": "dft", "values": {"formation energy": -3.324}, "vCPU_hours": 2.2, "longest_run": "HSEsol relaxation (28 atoms, 12 k-points, 9 steps): 6.2 min on 16 vCPUs (AMD EPYC)", "notes_on_the_results": {"notes": ["Its formation energy is from bcc Ba (space group Im-3m), ω-Ti (space group P6/mmm, ferrimagnetic in the lowest state that our search found in HSEsol, unlike the real metal; HSEsol puts this form 27 meV per atom lower than hcp Ti) and O₂ molecules."]}}, {"method": "r²SCAN0", "program": "dft", "values": {"formation energy": -3.43}, "vCPU_hours": 0.67, "longest_run": "r²SCAN0 relaxation (28 atoms, 12 k-points, 7 steps): 70 s on 16 vCPUs (AMD EPYC)", "notes_on_the_results": {"notes": ["Its formation energy is from bcc Ba (space group Im-3m), ω-Ti (space group P6/mmm, ferrimagnetic in the lowest state that our search found in r²SCAN0, unlike the real metal; r²SCAN0 puts this form 99 meV per atom lower than hcp Ti) and O₂ molecules."]}}]}}